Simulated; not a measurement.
{"formula": "Ag2MgGeSe4", "space_group": "I-4", "property": "dielectric response", "method": {"name": "r²SCAN perturbation theory for the field, and r²SCAN+rVV10 finite displacements for the vibrations, at 0 K", "program": "dft", "known_error": "In our tests against measurements, in r²SCAN, electronic permittivities over 5, in transition metals' compounds, were typically 16% too high (12 crystals), and static ones under 20 in those compounds were 13% off (10, mostly measured at room temperature)."}, "notes": ["In our tests on crystals that have gaps under 1.5 eV and no Pb or Bi, the electronic permittivity was up to 40% off.", "The indices and the reflectance, at normal incidence, hold well below the gap and above the vibrations, and the polarisability is by Clausius and Mossotti's relation. A single permittivity is a mean over directions, and the single index and the reflectance follow from the mean electronic permittivity. The principal indices are listed lowest first, and the birefringence is their spread.", "Tensors have x along a and y in the plane of a and b, and a Born tensor is that of the atom at its site's listed position, with a row for each direction of the field. An element's sites are numbered in the structure's order.", "The listed frequencies are harmonic, at Γ and transverse, with each degenerate set given once. Stability away from Γ wasn't calculated.", "The static permittivity is for a cell that keeps its shape, so it leaves out any part from a piezoelectric strain.", "The remaining notes are on the crystal's structure and ground state.", "r²SCAN+rVV10 puts Cu's and Ag's filled d levels too high, so such a compound's gap is typically 0.6 to 1.1 eV too narrow, and can close."], "caution": "Some of these results are doubtful; see the notes after them.", "structure": {"cell": {"a": 6.003, "c": 11.291}, "sites": [["Ag", "2a", 0, 0, 0], ["Ag", "2c", 0, 0.5, 0.25], ["Mg", "2b", 0, 0, 0.5], ["Ge", "2d", 0, 0.5, 0.75], ["Se", "8g", 0.2251, 0.2666, 0.63]], "relaxed_in": "r²SCAN+rVV10", "starting_structure": "a calculated one from the Alexandria database"}, "values": {"static_permittivity": 9.71, "electronic_permittivity": 7.14, "ionic_permittivity": 2.57, "refractive_index": 2.67, "principal_refractive_indices": [2.654, 2.682, 2.682], "birefringence": 0.028, "reflectance_below_the_gap": 0.207, "electronic_polarisability_Å3_per_formula_unit": 32.6, "static_permittivity_tensor": [[9.96, 0, 0], [0, 9.96, 0], [0, 0, 9.22]], "electronic_permittivity_tensor": [[7.19, 0, 0], [0, 7.19, 0], [0, 0, 7.04]], "born_charges_e": [{"site": "Ag1", "mean": 1.11, "tensor": [[1.07, -0.18, 0], [0.18, 1.07, 0], [0, 0, 1.17]]}, {"site": "Ag2", "mean": 1.18, "tensor": [[1.36, 0.09, 0], [-0.09, 1.36, 0], [0, 0, 0.81]]}, {"site": "Mg", "mean": 2.0, "tensor": [[1.9, -0.42, 0], [0.42, 1.9, 0], [0, 0, 2.21]]}, {"site": "Ge", "mean": 2.75, "tensor": [[2.79, -0.32, 0], [0.32, 2.79, 0], [0, 0, 2.68]]}, {"site": "Se", "mean": -1.76, "tensor": [[-1.61, 0.52, 0.22], [0.1, -1.95, -0.65], [0.01, -0.64, -1.72]]}], "infrared_active_frequencies_cm-1": [14, 53, 57, 82, 129, 149, 160, 162, 265, 265, 283, 287], "permittivity_that_each_adds": [0.38, 0.01, 0.03, 0.21, 0.24, 0.13, 0.14, 0.1, 0.43, 0.27, 0.19, 0.45], "other_optical_frequencies_cm-1": [153, 159, 204], "highest_polar_longitudinal_frequency_cm-1": 306}, "ground_state": {"method": "r²SCAN+rVV10", "program": "dft", "energy_above_hull_meV_per_atom": 29, "magnetic_order": "none"}, "notes_on_the_results": {"notes": ["Of the 2.57 that the ions add to the mean permittivity, 0.45 comes from the vibration at 287 cm⁻¹ (kinetic energy 79% Mg and 20% Se), 0.43 from that at 265 cm⁻¹ (59% Ge and 41% Se) and 0.38 from that at 14 cm⁻¹ (64% Ag and 33% Se). The polar vibrations' mean frequency, weighted by what each adds and taken over inverse squares, is 35 cm⁻¹.", "The lowest optical vibration's kinetic energy is 64% Ag and 33% Se, and the highest one's 79% Mg and 20% Se.", "The lowest frequency is too near zero to tell whether the crystal would distort, since for such a vibration a real one under 20 cm⁻¹ can't be told from an imaginary one."]}, "run_times": {"this_property": ["r²SCAN+rVV10 finite-difference Γ-point phonons with their ground state, 2 runs (8 atoms): 3.2 min (5×5×5 k-mesh) and 8.2 min (432 k-points) on 16 vCPUs.", "r²SCAN DFPT permittivity and Born charges with their ground state (8 atoms, 5×5×5 k-mesh, 8×8×8 k-mesh for the field's response in a reduced basis): 3.8 min on 16 vCPUs (AMD EPYC).", "Together these used 4.0 vCPU-hours."]}}